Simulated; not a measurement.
{"material": "amorphous SiO₂/largely crystalline HfO₂ with an oxide layer of 75% Y and 25% Tl", "family": "dipole layers between amorphous silica and largely crystalline hafnia", "design": {"dopant": "Tl", "codopant": "Y", "share": 75}, "added_cations_1e14_per_cm2": {"Tl": 1.81, "Y": 5.44}, "method": "Learned potentials made this structure. NEP89 quenched the two films, and PET-MAD relaxed them, and then, with every mass set to 25 u, melted the middle of the stack at 5000 K, held it at 3200 K for 4.5 ps, cooled it to 1400 K in 9 ps and then to 100 K, and relaxed it. r²SCAN at 500 eV (PAW, Γ point, dipole correction) then relaxed it for up to 12 steps, towards 0.12 eV/Å. Atoms tagged 0 stayed where the potentials put them, and those tagged 2 moved as one body. The undoped stacks' and crystalline oxides' values were calculated beforehand in the DFT code, with the same PAW files. A threshold shift is the vacuum step of a blank, which is the same stack with a layer of HfO₂, less this stack's.", "check_against_measurements": "This method missed its check: for six elements, differences between mean shifts were 0.32 V off, where 0.25 was allowed and predicting no change gives 0.44. That supports a large change's direction, and not its size. The other quantities are unchecked. No measured shift was compared for Tl. Measured with Y alone, in other stacks: −0.14 V for 0.1 nm of its oxide, and −0.22 V for 0.7 nm (Zheng et al., IEEE Transactions on Electron Devices, 2022).", "limits": "There is no silicon channel, gate metal or fixed charge, and the layer was put at the interface by hand. The potentials have no explicit long-range electrostatics. PET-MAD's energies favour large dipoles more than r²SCAN's do, so it probably exaggerates differences between layers. The slab's free faces can set its gap. The melt's height is fixed by an assumed volume for each oxide, which the added thickness mostly repeats.", "note": "This is one small glass. Its step scatters from glass to glass by 0.6 to 1.2 V, depending on the layer, so only the mean of many is a prediction. A state's shares are as the DFT code divides it among the atoms, and another division would give other shares.", "zero_of_the_shifts": "The blank only adds HfO₂ to HfO₂, which should shift nothing, yet its vacuum step lies 0.26 ± 0.05 V from that of the stack with no layer, for an unknown cause. So the zero of these shifts is unsure by about that much, and those from the blank were mostly more negative than the measured ones.", "threshold_shift_of_all_cells_V": {"mean": -0.614, "standard_error": 0.071, "cells": 126, "mean_from_the_stack_with_no_layer": -0.345}, "r2SCAN": {"vacuum_step_hafnia_less_silica_eV": -0.811, "slab_gap_eV": 4.098, "highest_filled_state_shares": {"O": 0.58, "Si": 0.01, "Hf": 0.04, "Y": 0.01, "Tl": 0.37}, "lowest_empty_state_shares": {"O": 0.39, "Si": 0.0, "Hf": 0.59, "Y": 0.0, "Tl": 0.01}, "threshold_shift_V": -0.606, "largest_force_left_eV_per_angstrom": 0.392, "dopants": {"Tl": {"effective_coordination_number": 4.05, "oxygen_bond_angstrom": 2.696, "share_of_its_oxygens_on_Si": 0.45, "share_of_its_oxygens_on_Hf": 0.64}, "Y": {"effective_coordination_number": 5.27, "oxygen_bond_angstrom": 2.256, "share_of_its_oxygens_on_Si": 0.62, "share_of_its_oxygens_on_Hf": 0.58}}, "Si_O_Si_bridges": 40, "oxygens_on_one_Si": 16, "O_O_bonds": 0}, "structure_from_the_learned_potentials": {"cell_angstrom": [10.5, 10.5, 29.0], "elements": "O O O O O O Si O O O O O Si Si O O Si O O Si O O Si Si O O O Si O Si Si O O O O O Si O O O Si O O Si Si Si O Si Si Si Si Si O O Si Si O O O O O Si O O Si O O O O O O O Hf O Hf Hf O Hf Hf Hf O Hf O O O O O O O Hf Hf O Hf Hf O O O O Hf O O O Hf O O O O Hf O O O O O Hf O O O Hf Hf Hf O Hf O O O Hf Hf O O O O O O O O O O Hf Hf O O O Hf O O Y O O O O Y O O Y O Y Tl Y O O Tl Y", "tags": "110111010000111101000011111101010110011010100010111110011111100110000001211121212222122121212111212211212112111221112111122221221122122221211122111111111111111111", "positions_angstrom": [[8.714, 2.782, 11.616], [5.231, 8.765, 13.607], [5.738, 10.232, 6.164], [2.578, 8.744, 15.628], [2.054, 5.601, 12.516], [4.472, 2.823, 9.309], [6.43, 6.566, 7.392], [0.153, 7.34, 11.742], [1.25, 0.537, 7.277], [0.655, 1.933, 5.156], [3.642, 8.702, 6.602], [6.142, 5.999, 8.914], [5.693, 5.636, 14.433], [4.984, 6.628, 9.932], [10.052, 1.338, 8.963], [4.143, 1.037, 10.841], [0.728, 7.141, 7.793], [2.146, 1.72, 9.402], [9.621, 7.134, 5.246], [8.644, 1.46, 8.131], [10.139, 5.967, 7.55], [3.02, 0.403, 5.484], [3.525, 5.024, 12.183], [8.462, 9.772, 11.392], [2.176, 8.149, 13.176], [7.52, 0.48, 10.837], [1.247, 9.664, 10.795], [1.138, 6.908, 12.936], [0.461, 9.756, 5.051], [2.08, 9.4, 14.227], [0.999, 1.764, 8.314], [4.128, 5.52, 10.754], [2.16, 6.698, 7.141], [0.902, 7.455, 9.344], [6.21, 2.728, 11.343], [4.944, 6.432, 6.678], [1.363, 0.512, 5.66], [7.735, 2.4, 9.124], [0.814, 2.823, 11.672], [7.773, 0.113, 7.905], [3.716, 1.357, 9.256], [8.379, 9.39, 5.734], [7.51, 8.788, 12.25], [7.14, 9.61, 6.792], [4.124, 10.233, 6.541], [3.674, 7.267, 7.313], [3.707, 3.395, 11.992], [10.28, 2.947, 6.141], [0.309, 8.411, 10.513], [6.188, 7.952, 12.596], [8.173, 8.661, 16.585], [7.595, 2.106, 10.722], [9.77, 4.482, 13.31], [0.056, 8.493, 7.198], [9.87, 8.713, 5.745], [4.673, 2.637, 10.937], [0.523, 9.789, 14.559], [0.195, 6.771, 14.26], [4.432, 5.381, 13.466], [6.698, 6.628, 13.479], [10.184, 1.976, 13.77], [9.252, 5.818, 6.194], [8.962, 2.128, 6.679], [5.573, 7.553, 11.133], [10.01, 3.102, 12.555], [9.746, 4.379, 5.55], [3.961, 7.389, 8.908], [6.796, 8.162, 7.455], [7.65, 5.815, 6.6], [4.055, 0.388, 8.035], [0.745, 3.134, 7.457], [2.887, 0.2, 13.686], [5.264, 6.674, 22.419], [10.472, 1.606, 18.411], [5.228, 0.314, 18.294], [8.961, 5.643, 18.232], [5.263, 2.79, 23.892], [7.057, 8.092, 19.773], [3.513, 4.086, 23.522], [8.873, 0.526, 18.305], [1.764, 2.791, 23.894], [7.015, 9.337, 23.52], [0.014, 0.307, 22.134], [7.014, 2.836, 21.938], [7.041, 1.443, 18.196], [5.266, 8.042, 23.89], [5.263, 10.483, 23.944], [3.873, 1.742, 18.159], [3.512, 2.836, 21.937], [1.896, 5.827, 18.416], [3.514, 9.337, 23.52], [8.823, 6.908, 20.283], [7.011, 4.086, 23.522], [10.384, 2.926, 19.842], [3.769, 6.975, 18.232], [0.394, 4.524, 18.732], [3.514, 0.308, 22.13], [7.945, 9.253, 15.115], [8.762, 6.673, 22.42], [0.017, 8.087, 21.933], [8.776, 9.449, 19.712], [8.686, 1.671, 20.259], [0.014, 9.334, 23.521], [1.781, 2.181, 20.287], [3.515, 5.559, 22.133], [0.054, 7.084, 18.295], [5.3, 1.577, 20.248], [1.763, 6.672, 22.418], [8.918, 4.524, 16.508], [1.688, 6.084, 16.522], [8.566, 4.124, 19.544], [8.764, 8.041, 23.891], [8.763, 10.483, 23.949], [6.923, 2.927, 19.747], [3.337, 4.435, 18.633], [5.296, 6.334, 15.816], [0.015, 2.834, 21.94], [8.972, 0.451, 14.481], [10.495, 8.336, 19.897], [3.644, 2.826, 19.811], [8.686, 7.115, 16.412], [5.265, 1.423, 22.419], [3.515, 8.086, 21.935], [1.763, 5.232, 23.945], [5.263, 5.232, 23.946], [5.245, 5.467, 18.704], [1.764, 1.423, 22.421], [8.765, 2.792, 23.894], [6.971, 8.972, 17.666], [5.322, 4.164, 20.228], [8.76, 5.232, 23.948], [7.012, 5.559, 22.132], [1.868, 6.859, 20.252], [7.017, 8.087, 21.934], [1.763, 8.041, 23.889], [7.016, 0.311, 22.132], [1.765, 10.482, 23.947], [3.513, 8.383, 19.774], [0.013, 4.086, 23.524], [1.667, 9.355, 19.735], [5.281, 6.895, 20.291], [7.057, 6.456, 18.485], [8.766, 1.424, 22.423], [0.011, 5.559, 22.134], [9.545, 9.377, 17.199], [8.67, 5.759, 14.536], [6.33, 3.904, 17.918], [6.723, 4.423, 14.689], [5.452, 9.408, 19.842], [3.715, 9.486, 18.08], [0.531, 7.855, 16.146], [8.907, 1.305, 16.322], [9.263, 8.944, 10.25], [5.259, 0.331, 14.117], [5.17, 0.0, 16.186], [4.52, 8.277, 16.379], [1.938, 0.663, 17.089], [1.18, 0.785, 12.153], [9.483, 10.421, 12.451], [7.181, 1.368, 14.272], [0.878, 3.661, 15.668], [7.367, 2.899, 16.19]]}, "structure_after_r2SCAN": {"cell_angstrom": [10.5, 10.5, 29.0], "elements": "O O O O O O Si O O O O O Si Si O O Si O O Si O O Si Si O O O Si O Si Si O O O O O Si O O O Si O O Si Si Si O Si Si Si Si Si O O Si Si O O O O O Si O O Si O O O O O O O Hf O Hf Hf O Hf Hf Hf O Hf O O O O O O O Hf Hf O Hf Hf O O O O Hf O O O Hf O O O O Hf O O O O O Hf O O O Hf Hf Hf O Hf O O O Hf Hf O O O O O O O O O O Hf Hf O O O Hf O O Y O O O O Y O O Y O Y Tl Y O O Tl Y", "tags": "110111010000111101000011111101010110011010100010111110011111100110000001211121212222122121212111212211212112111221112111122221221122122221211122111111111111111111", "positions_angstrom": [[8.839, 2.829, 11.647], [5.548, 8.378, 13.747], [5.738, 10.232, 6.164], [3.108, 9.079, 15.576], [2.528, 5.549, 12.642], [4.68, 2.741, 9.377], [6.43, 6.566, 7.392], [0.666, 7.372, 11.83], [1.25, 0.537, 7.277], [0.655, 1.933, 5.156], [3.642, 8.702, 6.602], [6.142, 5.999, 8.914], [6.329, 5.461, 14.294], [5.041, 6.652, 9.925], [10.062, 1.305, 8.944], [4.055, 0.956, 10.792], [0.728, 7.141, 7.793], [2.227, 1.852, 9.293], [9.621, 7.134, 5.246], [8.644, 1.46, 8.131], [10.139, 5.967, 7.55], [3.02, 0.403, 5.484], [3.936, 4.904, 12.23], [8.714, 9.758, 11.466], [2.793, 8.126, 13.192], [7.856, 0.442, 10.784], [1.477, 9.689, 10.681], [1.714, 6.93, 12.955], [0.461, 9.756, 5.051], [2.849, 9.543, 14.047], [0.999, 1.764, 8.314], [4.36, 5.457, 10.773], [2.16, 6.698, 7.141], [0.97, 7.419, 9.336], [6.333, 2.415, 11.464], [4.944, 6.432, 6.678], [1.363, 0.512, 5.66], [7.787, 2.416, 9.16], [0.95, 2.73, 11.357], [7.773, 0.113, 7.905], [3.754, 1.396, 9.213], [8.379, 9.39, 5.734], [7.558, 8.953, 12.318], [7.14, 9.61, 6.792], [4.124, 10.233, 6.541], [3.674, 7.267, 7.313], [3.889, 3.28, 12.02], [10.28, 2.947, 6.141], [0.556, 8.396, 10.559], [6.443, 7.801, 12.558], [8.985, 8.644, 16.39], [7.777, 2.062, 10.756], [10.22, 4.539, 13.084], [0.056, 8.493, 7.198], [9.87, 8.713, 5.745], [4.813, 2.442, 10.996], [1.32, 10.132, 14.062], [0.845, 6.694, 14.3], [4.988, 5.118, 13.442], [7.19, 6.473, 13.21], [10.643, 2.068, 13.62], [9.252, 5.818, 6.194], [8.962, 2.128, 6.679], [5.738, 7.555, 11.102], [10.282, 3.11, 12.371], [9.746, 4.379, 5.55], [3.961, 7.389, 8.908], [6.796, 8.162, 7.455], [7.65, 5.815, 6.6], [4.055, 0.388, 8.035], [0.745, 3.134, 7.457], [3.825, 0.178, 13.478], [6.37, 6.497, 22.302], [11.605, 1.346, 18.287], [6.249, 0.008, 18.074], [9.933, 5.466, 18.136], [6.369, 2.613, 23.775], [8.142, 7.971, 19.656], [4.619, 3.909, 23.405], [9.894, 0.424, 18.146], [2.87, 2.613, 23.777], [8.121, 9.16, 23.402], [1.12, 0.13, 22.016], [8.119, 2.659, 21.82], [8.033, 1.298, 18.078], [6.372, 7.865, 23.773], [6.369, 10.305, 23.827], [5.031, 1.595, 18.002], [4.617, 2.658, 21.82], [2.971, 5.706, 18.25], [4.62, 9.159, 23.402], [9.899, 6.738, 20.169], [8.117, 3.909, 23.405], [11.509, 2.734, 19.663], [4.854, 6.806, 18.232], [1.486, 4.33, 18.473], [4.62, 0.131, 22.013], [8.544, 9.218, 14.951], [9.867, 6.495, 22.303], [1.123, 7.91, 21.816], [9.95, 9.257, 19.452], [9.781, 1.503, 20.099], [1.12, 9.157, 23.404], [2.886, 2.034, 20.148], [4.621, 5.382, 22.016], [1.041, 6.905, 18.109], [6.381, 1.412, 20.166], [2.869, 6.495, 22.3], [9.787, 4.538, 16.306], [3.063, 6.483, 16.42], [9.67, 3.939, 19.412], [9.87, 7.864, 23.774], [9.869, 10.306, 23.832], [7.98, 2.737, 19.638], [4.388, 4.287, 18.511], [6.077, 6.192, 15.687], [1.12, 2.657, 21.823], [9.789, 0.407, 14.502], [11.6, 8.116, 19.8], [4.75, 2.644, 19.672], [9.514, 7.125, 16.274], [6.371, 1.246, 22.302], [4.621, 7.908, 21.818], [2.869, 5.055, 23.828], [6.369, 5.055, 23.829], [6.297, 5.337, 18.669], [2.869, 1.245, 22.304], [9.871, 2.614, 23.777], [8.017, 9.003, 17.647], [6.384, 3.99, 20.142], [9.866, 5.055, 23.831], [8.118, 5.381, 22.015], [2.89, 6.629, 20.09], [8.123, 7.91, 21.817], [2.869, 7.864, 23.772], [8.122, 0.133, 22.014], [2.87, 10.304, 23.83], [4.583, 8.235, 19.696], [1.118, 3.909, 23.406], [2.733, 9.157, 19.764], [6.411, 6.729, 20.219], [8.1, 6.372, 18.377], [9.871, 1.246, 22.306], [1.117, 5.381, 22.017], [10.422, 9.447, 16.712], [9.246, 5.81, 14.431], [7.428, 3.828, 17.866], [7.445, 4.325, 14.541], [6.482, 9.224, 19.725], [4.612, 9.318, 18.012], [1.366, 7.787, 16.08], [9.891, 1.42, 16.255], [9.454, 8.772, 10.426], [6.28, -0.045, 14.094], [6.017, -0.412, 16.095], [4.89, 7.944, 16.209], [3.068, 1.102, 16.662], [1.668, 0.823, 12.026], [9.783, 10.39, 12.461], [7.949, 1.306, 14.384], [1.496, 3.766, 15.154], [8.236, 2.844, 16.074]]}, "run_times": ["melt and quench of 2 cells with the learned potential PET-MAD, 64 runs (162 atoms): 1,993 to 5,493 s each on 4 vCPUs (AMD EPYC, Intel Xeon).", "r²SCAN relaxation, 126 runs (162 atoms): 98 to 1,571 s each on 16 vCPUs (AMD EPYC, Intel Xeon).", "HSE06 single point, 3 runs (162 atoms): 834 to 1,563 s each on 16 vCPUs (Intel Xeon)."]}